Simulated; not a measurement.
{"formula": "Tl2O", "space_group": "R-3m", "property": "Bader charges", "method": {"name": "r²SCAN+rVV10, with Bader's analysis of the density", "program": "our DFT code", "known_error": "In our tests on over 100 crystals, our DFT code's and VASP's mean charges of an element differed by 0.01 e in the median, and by about 0.3 e at most, in perchlorates, where our DFT code's match a calculation with all the electrons."}, "notes": ["A Bader charge is not an oxidation state: in a salt it's usually smaller, and in an alloy it also counts how the atoms share the space.", "Our own script averages the atoms' charges, and gives any maximum of the density on a bond between two like atoms of a non-metal or metalloid to those atoms.", "The values leave out spin–orbit coupling.", "The remaining notes are on the crystal's structure and ground state.", "With spin–orbit coupling a gap in r²SCAN+rVV10 is usually too narrow, so it needn't be nearer the real one than the gap without."], "caution": "The crystal's structure or ground state is in some doubt; see the notes after the results.", "values": {"mean_charges_e": {"Tl": 0.59, "O": -1.18}, "mean_basin_volumes_Å3": {"Tl": 27.4, "O": 13.0}}, "structure": {"cell": {"a": 3.504, "c": 38.273}, "sites": [["Tl", "6c", 0, 0, 0.1225], ["Tl", "6c", 0, 0, 0.2897], ["O", "6c", 0, 0, 0.4165]], "relaxed_in": "r²SCAN+rVV10", "starting_structure": "a calculated one from the Materials Project"}, "ground_state": {"method": "r²SCAN+rVV10", "program": "our DFT code", "energy_above_hull_meV_per_atom": 0, "magnetic_order": "none"}, "notes_on_the_results": {"notes": ["The remaining notes are on the crystal's structure and ground state.", "The crystal's relaxation began in space group C2/m with 6 atoms in the primitive cell, and ended within 0.03 Å of the higher symmetry of space group R-3m.", "At its size, the gap in r²SCAN+rVV10 is typically 20 to 40% too narrow, by our tests, and can be under half the real one."]}, "run_times": {"this_property": ["Our DFT code, r²SCAN+rVV10 single point with Bader charges (6 atoms, 288 k-points): 18 s on 4 vCPUs (AMD EPYC)."]}}